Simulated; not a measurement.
{"formula": "TiV2O6", "space_group": "Cm", "property": "electronic permittivity and Born charges", "method": {"name": "HSE06 perturbation theory, with the ions held, on the structure from r²SCAN+U (U = 1.4 eV on Ti and 1 eV on V), in its magnetic order and averaged over that order's domains", "program": "dft", "known_error": "In our tests of HSE06 on 15 magnetic insulators, beside four in which it gave no value or didn't finish, the electronic permittivity was typically 6% from the measured one, and no crystal's mean error was much over 10%, except in two compounds of Eu, whose values were 20 and 51% too high."}, "notes": ["The indices and the reflectance, at normal incidence, hold well below the gap and above the vibrations, and the polarisability is by Clausius and Mossotti's relation. A single permittivity is a mean over directions, and the single index and the reflectance follow from the mean electronic permittivity. The principal indices are listed lowest first, and the birefringence is their spread.", "Tensors have x along a and y in the plane of a and b, and a Born tensor is that of the atom at its site's listed position, with a row for each direction of the field. An element's sites are numbered in the structure's order.", "The structure's stability wasn't tested in HSE06.", "The remaining notes are on the crystal's structure and ground state.", "r²SCAN+U can choose the wrong magnetic order, or give one to a crystal that really has none.", "A U can give moments to a compound with one d electron that really has none, as it does the metal SrVO₃, and VO₂, whose ions really pair."], "caution": "Some of these results are doubtful; see the notes after them.", "structure": {"cell": {"a": 9.202, "b": 3.829, "c": 5.902, "beta": 108.9}, "sites": [["Ti", "2a", 0, 0, 0], ["V", "2a", 0.077, 0, 0.5767], ["V", "2a", 0.726, 0, 0.3418], ["O", "2a", 0.176, 0, 0.8713], ["O", "2a", 0.1883, 0, 0.3442], ["O", "2a", 0.5487, 0, 0.0601], ["O", "2a", 0.59, 0, 0.5251], ["O", "2a", 0.8877, 0, 0.2372], ["O", "2a", 0.8936, 0, 0.6829]], "relaxed_in": "r²SCAN+U (U = 1.4 eV on Ti and 1 eV on V)", "starting_structure": "a calculated one from the Alexandria database"}, "values": {"electronic_permittivity": 5.5, "refractive_index": 2.34, "principal_refractive_indices": [2.188, 2.306, 2.527], "birefringence": 0.34, "reflectance_below_the_gap": 0.162, "electronic_polarisability_Å3_per_formula_unit": 14.1, "electronic_permittivity_tensor": [[5.26, 0, -0.73], [0, 5.32, 0], [-0.73, 0, 5.91]], "born_charges_e": [{"site": "Ti", "mean": 5.86, "tensor": [[4.71, 0, -1.6], [0, 5.87, 0], [-1.61, 0, 7.02]]}, {"site": "V1", "mean": 4.39, "tensor": [[2.94, 0, -0.77], [0, 4.88, 0], [-0.57, 0, 5.35]]}, {"site": "V2", "mean": 5.58, "tensor": [[7.06, 0, -0.28], [0, 4.71, 0], [-0.6, 0, 4.96]]}, {"site": "O1", "mean": -2.1, "tensor": [[-1.63, 0, 0.97], [0, -1.02, 0], [0.69, 0, -3.66]]}, {"site": "O2", "mean": -2.72, "tensor": [[-1.81, 0, 0.37], [0, -3.96, 0], [0.5, 0, -2.38]]}, {"site": "O3", "mean": -2.89, "tensor": [[-1.72, 0, -0.61], [0, -4.49, 0], [-0.79, 0, -2.46]]}, {"site": "O4", "mean": -2.69, "tensor": [[-2.28, 0, 0.79], [0, -4.16, 0], [0.97, 0, -1.64]]}, {"site": "O5", "mean": -3.11, "tensor": [[-5.26, 0, 1.5], [0, -1.05, 0], [1.6, 0, -3.02]]}, {"site": "O6", "mean": -2.32, "tensor": [[-2.01, 0, -0.36], [0, -0.79, 0], [-0.18, 0, -4.17]]}]}, "ground_state": {"method": "r²SCAN+U", "program": "dft", "energy_above_hull_meV_per_atom": 91, "magnetic_order": "antiferromagnetic", "kind_of_order_is_decided_in_this_method": false}, "notes_on_the_results": {"notes": ["Where the gap without exact exchange is narrow or closed, as it is here, HSE06's electronic permittivity can be far off."]}, "run_times": {"this_property": ["HSE06 single point (18 atoms, 45 k-points, spin-polarised): 7.6 min on 16 vCPUs (AMD EPYC).", "HSE06 DFPT permittivity and Born charges with their ground state (18 atoms, 45 k-points, 96-point k-mesh for the field's response in a reduced basis, 12-point k-mesh for the exact exchange in that response, spin-polarised): 72 min on 32 vCPUs (AMD EPYC).", "Together these used 41 vCPU-hours."]}}